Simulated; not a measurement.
{"formula": "Ni5Sn7", "space_group": "I4mm", "property": "orbital make-up of the electronic states", "method": {"name": "r²SCAN, with Löwdin's projections of the states", "program": "our DFT code", "known_error": "In our tests on 61 crystals, our DFT code and VASP agreed within 0.05 eV on a centre and 1 point on a share nine times in ten, but another choice of orbitals often changes a share by 10 to 60% of itself, and typically moves a centre by 0.1 eV, or by 0.3 for an early metal's d and 0.7 for a metal's p."}, "notes": ["Our DFT code projects the states on free atoms' orbitals, made orthogonal by Löwdin's method, and our own script averages over energy, so counts and shares are approximate.", "A shell's centre is the mean energy of the middle 80% of its filled states, over all its element's atoms, and its marks are the means around their 10% and 90% points. Its count includes its share of the bonds, so a formally empty shell has one too.", "Energies are from the Fermi level, and states are counted down to −12 eV, or −17 for Sn 5s and Sn 5p. A shell may have gaps between its marks, so its centre is a mean and needn't be a level. Weight in a distant band can pull a mark far out, and the centre too.", "Densities of states are of both spins, and are converged to about 5%, except beside narrow peaks and in dips. Those at the Fermi level are averaged over about 0.1 eV, so beside a steep edge they take in its tail.", "The rest of the states lies in shells that aren't named, such as most elements' outer s, or in no orbital, as between the atoms. Most metals' empty p shells aren't projected on, so their neighbours' counts and shares take in part of that weight.", "These states are calculated without spin–orbit coupling, which would split Sn 5p.", "The remaining notes are on the crystal's structure and ground state.", "r²SCAN puts grey tin, the reference for Sn, about 0.1 eV per atom too far below white tin, the metal (against the real difference in Mehl et al., arXiv:2010.07168). So a metal's formation energy can be about 0.1 eV too high for each Sn atom, as our fit to measured intermetallics also finds, with a wide scatter. That changes its energy above the hull only where elemental Sn is a competing phase."], "values": {"filled_shells": {"Ni 3d": {"electrons_per_atom": 9.0, "centre_eV": -2.29, "lower_mark_eV": -3.7, "upper_mark_eV": -1.2}, "Sn 5s": {"electrons_per_atom": 1.5, "centre_eV": -7.87, "lower_mark_eV": -10.9, "upper_mark_eV": -3.0}, "Sn 5p": {"electrons_per_atom": 2.7, "centre_eV": -4.12, "lower_mark_eV": -8.8, "upper_mark_eV": -1.2}}, "states_at_the_fermi_level_per_eV_per_atom": 0.35, "mean_states_per_eV_per_atom_in_ranges_from_the_fermi_level": {"−1.5 to 0 eV": 0.49, "−0.3 to 0 eV": 0.33, "0 to 0.3 eV": 0.44, "0 to 1.5 eV": 0.42}, "shares_at_the_fermi_level_percent": {"Ni 3d": 45, "Sn 5p": 37, "Sn 5s": 14, "the rest": 5}, "states_at_the_fermi_level_per_eV_per_atom_of_its_element": {"Ni 3d": 0.37, "Sn 5s": 0.081, "Sn 5p": 0.22}}, "structure": {"cell": {"a": 8.328, "c": 6.274}, "sites": [["Ni", "2a", 0, 0, 0], ["Ni", "8d", 0.2376, 0, 0.3242], ["Sn", "2a", 0, 0, 0.6017], ["Sn", "4b", 0, 0.5, 0.0919], ["Sn", "8c", 0.215, 0.215, 0.9976]], "relaxed_in": "r²SCAN", "starting_structure": "a calculated one from the Alexandria database"}, "ground_state": {"method": "r²SCAN", "program": "our DFT code", "energy_above_hull_meV_per_atom": 72, "magnetic_order": "none"}, "notes_on_the_results": {"notes": ["Within 1.5 eV of the Fermi level the density of states, per eV and atom and averaged over about 0.1 eV, is highest (0.98) at the lower end of that range. Within 1.5 eV of the Fermi level it is lowest (0.32) at −0.10 eV."]}, "run_times": {"this_property": ["Our DFT code, r²SCAN single point with density of states (12 atoms, 7×7×7 k-mesh, 13×13×13 k-mesh for the density of states): 90 s on 16 vCPUs (Intel Xeon)."]}}